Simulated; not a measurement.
{"material": "amorphous SiO₂/largely crystalline HfO₂ with an oxide layer of 75% Dy and 25% B", "family": "dipole layers between amorphous silica and largely crystalline hafnia", "design": {"dopant": "Dy", "codopant": "B", "share": 25}, "added_cations_1e14_per_cm2": {"B": 1.81, "Dy": 5.44}, "method": "Learned potentials made this structure. NEP89 quenched the two films, and PET-MAD relaxed them, and then, with every mass set to 25 u, melted the middle of the stack at 5000 K, held it at 3200 K for 4.5 ps, cooled it to 1400 K in 9 ps and then to 100 K, and relaxed it. r²SCAN in our DFT code at 500 eV (PAW, Γ point, dipole correction) then relaxed it for up to 12 steps, towards 0.12 eV/Å. Atoms tagged 0 stayed where the potentials put them, and those tagged 2 moved as one body. The undoped stacks' and crystalline oxides' values were calculated beforehand in our DFT code, with the same PAW files. A threshold shift is the vacuum step of a blank, which is the same stack with a layer of HfO₂, less this stack's. The learned potential is poor for open 4f shells, so it melted Y in place of Dy, and only the DFT relaxation tells the two apart. There Dy is trivalent, with its 4f electrons held in the core, so their levels are left out of the gap.", "check_against_measurements": "This method missed its check: for six elements, differences between mean shifts were 0.32 V off, where 0.25 was allowed and predicting no change gives 0.44. That supports a large change's direction, and not its size. The other quantities are unchecked. No measured shift was compared for B. Measured with Dy alone, in other stacks: about −0.25 V from a 1 nm cap, of which an unknown share reached the interface (Van Elshocht et al., Journal of Vacuum Science and Technology B 27, 209, 2009).", "limits": "There is no silicon channel, gate metal or fixed charge, and the layer was put at the interface by hand. The potentials have no explicit long-range electrostatics. PET-MAD's energies favour large dipoles more than r²SCAN's do, so it probably exaggerates differences between layers. The slab's free faces can set its gap. The melt's height is fixed by an assumed volume for each oxide, which the added thickness mostly repeats.", "note": "This is one small glass. Its step scatters from glass to glass by 0.6 to 1.2 V, depending on the layer, so only the mean of many is a prediction. A state's shares are as our DFT code divides it among the atoms, and another division would give other shares.", "caution": "Some of these results are doubtful; see the notes after them.", "zero_of_the_shifts": "The blank only adds HfO₂ to HfO₂, which should shift nothing, yet its vacuum step lies 0.26 ± 0.05 V from that of the stack with no layer, for an unknown cause. So the zero of these shifts is unsure by about that much, and those from the blank were mostly more negative than the measured ones. This layer's mean shift is negative from the blank and positive from the stack with no layer, so the calculation doesn't show which way it moves a threshold.", "threshold_shift_of_all_cells_V": {"mean": -0.259, "standard_error": 0.069, "cells": 128, "mean_from_the_stack_with_no_layer": 0.006}, "r2SCAN": {"vacuum_step_hafnia_less_silica_eV": -2.558, "slab_gap_eV": 3.232, "highest_filled_state_shares": {"O": 0.95, "Si": 0.03, "Hf": 0.0, "Dy": 0.02, "B": 0.0}, "lowest_empty_state_shares": {"O": 0.48, "Si": 0.0, "Hf": 0.52, "Dy": 0.0, "B": 0.0}, "threshold_shift_V": 0.935, "largest_force_left_eV_per_angstrom": 0.247, "dopants": {"B": {"effective_coordination_number": 3.36, "oxygen_bond_angstrom": 1.424, "share_of_its_oxygens_on_Si": 0.29, "share_of_its_oxygens_on_Hf": 0.71}, "Dy": {"effective_coordination_number": 4.57, "oxygen_bond_angstrom": 2.236, "share_of_its_oxygens_on_Si": 0.63, "share_of_its_oxygens_on_Hf": 0.48}}, "Si_O_Si_bridges": 38, "oxygens_on_one_Si": 20, "O_O_bonds": 0}, "structure_from_the_learned_potentials": {"cell_angstrom": [10.5, 10.5, 29.0], "elements": "O Si O Si O O O Si Si Si Si O O O O O O O Si O O O O O O O O Si Si O O O Si Si Si Si O O O O O Si O Si Si O O Si O O O Si Si Si O O Si O O O O O O O O O O Si Si O O Si O O O O Hf O Hf O Hf O O O O O O O Hf O O O O Hf O Hf Hf Hf Hf Hf O O O O O O O O Hf Hf O O O O O O O O Hf Hf O O Hf O Hf O O Hf O Hf O Hf O O Hf O Hf O Hf Hf O Hf O O O O Dy O Dy O Dy O O O Dy O O Dy O B B Dy O O", "tags": "11100011011101111000110011011101001011001111000111100000000100000100000112211211111112122112122122112222121111211122211212222222211211212212112211111111111111111111", "positions_angstrom": [[0.082, 3.208, 10.905], [5.583, 1.051, 14.449], [6.267, 2.948, 9.498], [8.991, 2.382, 6.354], [5.299, 9.043, 7.254], [9.316, 6.219, 5.268], [6.112, 10.396, 15.595], [8.572, 8.136, 13.928], [4.609, 7.704, 7.837], [0.732, 2.343, 14.538], [6.792, 0.476, 17.005], [1.674, 9.794, 9.575], [9.418, 9.768, 7.616], [7.547, 7.864, 19.321], [7.058, 5.457, 9.699], [4.128, 9.664, 11.441], [4.432, 4.975, 9.567], [3.86, 3.095, 8.142], [1.38, 1.75, 6.713], [6.755, 5.609, 5.261], [3.632, 7.07, 12.027], [4.441, 7.819, 9.444], [10.026, 8.776, 5.267], [5.055, 3.831, 6.002], [8.634, 8.976, 15.384], [0.007, 0.6, 11.165], [8.08, 2.36, 7.708], [4.486, 8.117, 11.063], [0.467, 4.748, 10.441], [0.762, 5.647, 11.712], [10.437, 7.407, 7.466], [7.082, 7.479, 14.124], [5.292, 5.45, 5.935], [2.692, 6.386, 6.286], [2.512, 0.644, 9.325], [8.342, 5.941, 8.894], [6.255, 0.724, 13.08], [9.735, 5.411, 9.594], [0.071, 2.704, 6.627], [8.96, 0.892, 5.65], [0.138, 0.845, 14.908], [0.885, 1.935, 11.41], [9.757, 7.037, 14.234], [0.547, 9.628, 10.729], [9.948, 10.167, 6.118], [8.339, 5.241, 7.453], [8.464, 3.611, 5.435], [7.304, 1.746, 9.044], [1.194, 9.0, 12.043], [2.379, 1.5, 10.761], [5.805, 4.548, 11.742], [4.161, 2.634, 6.62], [5.199, 0.071, 7.769], [8.218, 5.172, 5.834], [0.951, 0.298, 6.115], [2.693, 2.35, 5.948], [10.4, 7.28, 5.835], [2.547, 5.174, 7.379], [3.906, 0.121, 8.747], [9.978, 8.681, 10.004], [8.208, 7.57, 8.735], [5.4, 6.366, 7.302], [3.919, 6.022, 5.251], [6.625, 0.3, 8.476], [1.715, 1.569, 8.277], [7.03, 4.246, 16.361], [4.995, 1.237, 6.642], [9.597, 8.398, 8.466], [3.162, 4.442, 8.706], [3.12, 7.67, 7.18], [1.366, 6.71, 5.434], [5.886, 4.42, 10.153], [2.829, 7.954, 18.174], [1.906, 9.703, 23.744], [1.907, 6.205, 23.749], [2.528, 8.693, 14.212], [4.412, 0.954, 19.454], [1.905, 2.703, 23.745], [4.429, 8.005, 19.459], [7.771, 6.734, 16.652], [1.84, 9.78, 18.473], [6.962, 9.497, 17.677], [3.297, 9.762, 19.928], [5.096, 6.128, 19.976], [8.286, 10.05, 19.578], [4.312, 4.456, 21.735], [3.261, 0.498, 17.744], [9.561, 4.461, 21.734], [3.057, 7.954, 23.32], [1.438, 9.403, 16.485], [10.006, 3.359, 14.679], [9.565, 7.953, 21.736], [10.451, 6.27, 20.01], [3.054, 0.954, 23.317], [6.832, 0.956, 21.932], [9.563, 4.44, 19.518], [0.471, 9.703, 22.215], [5.722, 6.205, 22.22], [9.492, 8.046, 19.636], [6.516, 5.716, 17.957], [9.558, 0.96, 21.732], [1.586, 4.456, 21.93], [9.598, 9.707, 23.683], [9.596, 2.708, 23.685], [8.717, 2.67, 18.693], [9.599, 6.205, 23.691], [5.836, 9.585, 19.842], [5.969, 2.443, 15.287], [6.453, 8.167, 15.997], [9.599, 1.142, 19.577], [6.836, 4.456, 21.929], [9.888, 4.952, 17.447], [0.237, 2.768, 20.156], [5.333, 4.705, 14.718], [4.308, 0.955, 21.735], [7.158, 6.205, 23.748], [4.348, 9.706, 23.693], [1.915, 2.722, 15.56], [9.922, 6.628, 16.329], [8.303, 0.956, 23.317], [0.371, 9.618, 20.043], [4.348, 6.203, 23.688], [8.308, 7.954, 23.319], [1.591, 7.954, 21.929], [3.054, 4.453, 23.319], [7.155, 2.707, 23.746], [6.838, 7.954, 21.931], [5.718, 2.706, 22.219], [7.157, 9.704, 23.746], [2.789, 7.913, 15.978], [4.688, 7.595, 15.309], [5.719, 9.704, 22.22], [5.559, 2.664, 20.146], [7.738, 5.113, 19.337], [0.469, 2.706, 22.216], [3.208, 2.614, 19.057], [8.306, 4.456, 23.318], [1.583, 0.954, 21.928], [10.042, 10.157, 16.282], [0.471, 6.206, 22.219], [1.401, 6.561, 15.658], [4.342, 4.103, 19.652], [4.313, 7.961, 21.738], [4.345, 2.705, 23.687], [4.868, 4.468, 17.803], [0.198, 0.615, 17.974], [2.833, 10.393, 12.962], [3.977, 1.009, 14.576], [1.414, 7.096, 13.041], [8.684, 9.052, 12.653], [5.483, 6.196, 13.047], [6.036, 7.946, 11.552], [7.97, 1.134, 10.353], [5.441, 7.471, 17.758], [7.114, 10.013, 11.516], [5.735, 1.329, 17.851], [1.339, 2.03, 12.999], [8.873, 3.147, 16.488], [8.287, 0.976, 16.64], [6.095, 3.882, 15.391], [7.166, 9.241, 19.153], [3.681, 2.34, 16.574], [1.846, 4.425, 9.628], [10.066, 8.12, 17.666]]}, "structure_after_r2SCAN": {"cell_angstrom": [10.5, 10.5, 29.0], "elements": "O Si O Si O O O Si Si Si Si O O O O O O O Si O O O O O O O O Si Si O O O Si Si Si Si O O O O O Si O Si Si O O Si O O O Si Si Si O O Si O O O O O O O O O O Si Si O O Si O O O O Hf O Hf O Hf O O O O O O O Hf O O O O Hf O Hf Hf Hf Hf Hf O O O O O O O O Hf Hf O O O O O O O O Hf Hf O O Hf O Hf O O Hf O Hf O Hf O O Hf O Hf O Hf Hf O Hf O O O O Dy O Dy O Dy O O O Dy O O Dy O B B Dy O O", "tags": "11100011011101111000110011011101001011001111000111100000000100000100000112211211111112122112122122112222121111211122211212222222211211212212112211111111111111111111", "positions_angstrom": [[0.143, 3.188, 10.968], [6.136, 0.916, 14.246], [6.291, 2.895, 9.511], [8.991, 2.382, 6.354], [5.299, 9.043, 7.254], [9.316, 6.219, 5.268], [6.586, 10.232, 15.414], [9.027, 7.979, 13.76], [4.609, 7.704, 7.837], [1.162, 2.353, 14.486], [7.31, 0.283, 16.804], [1.657, 9.788, 9.56], [9.418, 9.768, 7.616], [8.107, 7.645, 19.082], [7.044, 5.443, 9.673], [4.266, 9.583, 11.418], [4.432, 4.937, 9.596], [3.86, 3.095, 8.142], [1.38, 1.75, 6.713], [6.755, 5.609, 5.261], [3.927, 6.948, 11.992], [4.521, 7.781, 9.445], [10.026, 8.776, 5.267], [5.055, 3.831, 6.002], [9.047, 8.899, 15.162], [0.145, 0.568, 11.331], [8.08, 2.36, 7.708], [4.704, 8.068, 11.043], [0.481, 4.723, 10.43], [0.875, 5.671, 11.637], [10.437, 7.407, 7.466], [7.566, 7.26, 13.945], [5.292, 5.45, 5.935], [2.692, 6.386, 6.286], [2.51, 0.623, 9.291], [8.342, 5.941, 8.894], [6.75, 0.475, 12.886], [9.72, 5.399, 9.626], [0.071, 2.704, 6.627], [8.96, 0.892, 5.65], [0.631, 0.816, 14.818], [1.018, 1.936, 11.419], [10.226, 6.922, 14.121], [0.616, 9.592, 10.791], [9.948, 10.167, 6.118], [8.339, 5.241, 7.453], [8.464, 3.611, 5.435], [7.345, 1.724, 9.027], [1.416, 8.932, 12.012], [2.462, 1.48, 10.71], [5.887, 4.456, 11.727], [4.161, 2.634, 6.62], [5.199, 0.071, 7.769], [8.218, 5.172, 5.834], [0.951, 0.298, 6.115], [2.693, 2.35, 5.948], [10.4, 7.28, 5.835], [2.547, 5.174, 7.379], [3.906, 0.121, 8.747], [9.954, 8.764, 10.01], [8.208, 7.57, 8.735], [5.4, 6.366, 7.302], [3.919, 6.022, 5.251], [6.625, 0.3, 8.476], [1.715, 1.569, 8.277], [7.476, 4.227, 16.127], [4.995, 1.237, 6.642], [9.597, 8.398, 8.466], [3.162, 4.442, 8.706], [3.12, 7.67, 7.18], [1.366, 6.71, 5.434], [5.903, 4.37, 10.133], [3.366, 7.846, 17.947], [2.493, 9.531, 23.516], [2.494, 6.034, 23.52], [3.016, 8.652, 14.072], [4.962, 0.838, 19.201], [2.491, 2.531, 23.517], [4.962, 7.868, 19.243], [8.309, 6.608, 16.472], [2.405, 9.69, 18.224], [7.494, 9.318, 17.486], [3.872, 9.644, 19.686], [5.697, 5.992, 19.762], [8.853, 9.82, 19.385], [4.898, 4.284, 21.507], [3.8, 0.427, 17.496], [10.147, 4.289, 21.506], [3.643, 7.782, 23.092], [1.926, 9.247, 16.288], [10.442, 3.365, 14.664], [10.151, 7.781, 21.507], [11.044, 6.084, 19.793], [3.64, 0.782, 23.089], [7.418, 0.784, 21.703], [10.131, 4.246, 19.292], [1.057, 9.532, 21.987], [6.308, 6.033, 21.991], [10.072, 7.86, 19.398], [7.072, 5.635, 17.817], [10.144, 0.788, 21.504], [2.173, 4.284, 21.702], [10.184, 9.536, 23.455], [10.182, 2.536, 23.457], [9.21, 2.473, 18.539], [10.186, 6.033, 23.462], [6.411, 9.387, 19.639], [6.762, 2.266, 15.052], [6.969, 8.01, 15.785], [10.128, 0.955, 19.363], [7.422, 4.285, 21.701], [10.406, 4.708, 17.266], [0.802, 2.571, 19.923], [5.578, 4.361, 14.63], [4.894, 0.783, 21.507], [7.745, 6.033, 23.52], [4.935, 9.534, 23.464], [2.399, 2.698, 15.446], [10.457, 6.366, 16.128], [8.889, 0.784, 23.088], [0.951, 9.431, 19.816], [4.935, 6.031, 23.46], [8.894, 7.782, 23.091], [2.178, 7.783, 21.701], [3.64, 4.281, 23.091], [7.741, 2.535, 23.518], [7.425, 7.782, 21.703], [6.304, 2.534, 21.99], [7.744, 9.532, 23.517], [3.3, 7.762, 15.767], [5.192, 7.38, 15.089], [6.306, 9.532, 21.992], [6.107, 2.515, 19.918], [8.312, 4.924, 19.134], [1.055, 2.534, 21.988], [3.752, 2.492, 18.845], [8.892, 4.284, 23.09], [2.169, 0.783, 21.7], [10.54, 9.994, 16.072], [1.057, 6.034, 21.991], [1.933, 6.404, 15.433], [4.886, 3.961, 19.442], [4.9, 7.789, 21.51], [4.931, 2.533, 23.459], [5.418, 4.355, 17.618], [0.707, 0.434, 17.763], [3.098, 10.429, 12.898], [4.533, 1.036, 14.408], [1.822, 7.008, 12.902], [9.121, 8.875, 12.477], [5.774, 6.114, 13.019], [6.262, 7.914, 11.492], [8.17, 1.11, 10.232], [5.949, 7.354, 17.547], [7.578, 9.814, 11.283], [6.301, 1.19, 17.642], [1.663, 2.108, 12.93], [9.185, 2.959, 16.328], [8.815, 0.771, 16.496], [6.564, 3.713, 15.207], [7.724, 9.03, 18.942], [4.224, 2.35, 16.338], [1.825, 4.37, 9.583], [10.587, 7.877, 17.425]]}, "notes_on_the_results": {"known_limit": "Where our DFT code holds a lanthanide's 4f shell in the core, it uses pslibrary's PAW files with an added f projector. That projector was set by agreement with VASP, so a repeat in VASP isn't wholly independent. "}, "run_times": ["melt and quench of 2 cells with the learned potential PET-MAD, 64 runs (164 atoms): 3,274 to 5,510 s each on 4 vCPUs (AMD EPYC).", "r²SCAN relaxation in our DFT code, 128 runs (164 atoms): 138 to 979 s each on 16 vCPUs (AMD EPYC, Intel Xeon).", "HSE06 single point in our DFT code, 4 runs (164 atoms): 504 to 807 s each on 16 vCPUs (AMD EPYC)."]}